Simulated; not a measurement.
{"material": "amorphous SiO₂", "defect": "Mo in place of Si", "method": "These results are calculated by density functional theory, in the hybrid HSE06 unless a key names another functional. The film is modelled by 6 periodic cells, with no surface, which were chosen from 12 for a low energy, a wide gap and few dangling bonds. First the learned potential PET-MAD-S 1.6 quenched them from the melt at about 80 K/ps, with springs to keep hot anions from pairing. r²SCAN then aged each by keeping whichever of over 100 local disturbances lowered it, and r²SCAN+rVV10 relaxed it to zero stress. Plain r²SCAN then relaxed its atoms once more. Each site is a random Si atom of a cell. The film only relaxes about the defect, and isn't melted or annealed with it, so an impurity that was there during growth may be bonded otherwise. Our plane-wave PAW DFT code relaxed each charge at fixed volume and spin, first in r²SCAN (500 eV) from distorted starts and from the neighbouring charges' structures, and then in HSE06 (450 eV) from the best of those, at the k-point (¼, ¼, ¼), with Γ too for the band edges. Spin–orbit coupling and zero-point motion are left out. Charged cells have Kumagai and Oba's correction, and vertical levels that of Gake et al., both in our own code, with the film's dielectric constants from perturbation theory in r²SCAN, at Γ in one to three of its cells.", "known_error": "In our tests, mostly on vacancies, H and main-group guests in oxides and nitrides, a site's thermodynamic level in HSE06 moved by 0.05 eV in VASP at the same structures (root mean square), by 0.2 in a cell four times as large, and by 0.2 with 60% more starts, which moved a mean of six sites by 0.1. Most hardly moved, and a few by 1 eV or more. Those starts moved HSE06's vertical levels by 0.4 eV, and formation energies in both HSE06 and r²SCAN by 0.2, apart from two sites in Si₃N₄. Where we compared them, HSE06's gaps of such cells lay from about 1.5 eV under measured ones (SiO₂ and AlN) to about 1 over (Nb₂O₅), so whether a level near an edge is in a real film's gap isn't settled.", "check_against_measurements": "In HSE06, eleven vertical levels in amorphous oxides were 0.9 eV from measured absorption, photoemission and detrapping energies (root mean square), which misses our bar of 0.6, though an absorption also has the attraction that these leave out. The error in a change was 1.2 eV, against 2.1 for predicting none. HSE06's thermodynamic levels in two silicate glasses failed against redox potentials in melts: under 80% of pairs were in order, and changes were worse than predicting none. A melt compensates each charge and these cells don't, and the errors follow the defect's charge, by about 1 eV for each unit.", "warnings": ["Some of these results are doubtful; see the notes after them."], "definitions": "A level is the Fermi level at which two relaxed charges are equal in energy, whatever barrier lies between them. A vertical level keeps the atoms of its first charge, and has no attraction between electron and hole. Each method's edges are its own highest filled and lowest empty levels of the same cell with nothing added. They can be tail states, and they and the film's own traps can lie on the miscoordinated atoms that a fast quench leaves. U is the level at which a charge gains an electron less that at which it loses one. It is given only at sites where every carrier is on or beside the defect, and the spin on the Mo changes in both steps with no bond between anions made or broken, so its mean needn't be the difference of the mean levels. A carrier counts as spread if under about half of it lies in a sphere of 15 atoms' volume. So small a cell can't hold a shallow, hydrogen-like state. A state with no unpaired electron is spin-restricted. Each method has its own state of each charge, which is the lowest that it found, except that one with a spread carrier has to be 0.7 eV lower to count, and one with a carrier trapped elsewhere 0.5 eV. Charges that weren't tried can be lower, as the film itself can trap further carriers. A bond is any contact within 0.45 Å of the covalent radii's sum that no third atom bridges at over 80°. Formation energies have the Fermi level at the method's own valence edge, and exchange atoms with bcc Mo and Si. They leave out what the glass itself gained, where undoing the defect shows a gain. If the Mo held all the change, its formal valence would be the charge plus 4. An atom's spin or share is that in its Voronoi cell.", "charges_tried": ["+2", "+1", "0", "−1"], "site": "3 of 6", "place_angstrom": [8.7, 7.67, 2.13], "bonds_of_the_Si_that_was_there_in_r2scan": "O at 1.61, O at 1.62, O at 1.63, O at 1.64 Å", "the_host_cells_atoms_by_number_of_bonds_in_r2scan": {"O": {"2": 72}, "Si": {"4": 36}}, "structure_before_relaxing_made_from_the_r2scan_host": {"lattice_angstrom": [[11.573, 0.278, -0.173], [0.278, 11.647, -0.398], [-0.173, -0.398, 12.012]], "positions_angstrom": {"O1": [11.55, 1.8, 0.83], "O2": [6.22, 11.76, 7.34], "O3": [9.06, 4.94, 7.55], "O4": [9.46, 1.67, 4.5], "O5": [2.82, 9.29, 10.07], "O6": [7.83, 0.16, 9.58], "O7": [5.97, 9.45, 3.18], "O8": [5.04, 8.09, 9.3], "O9": [9.36, 8.62, 0.98], "O10": [10.92, 0.62, 6.37], "O11": [7.13, 5.08, 9.16], "O12": [0.29, 8.32, 0.13], "O13": [6.18, 2.17, 6.28], "O14": [11.46, 4.52, 8.47], "O15": [6.84, 6.25, 6.73], "O16": [9.42, 6.23, 2.07], "O17": [9.95, 2.42, 8.13], "O18": [7.97, 3.73, 5.26], "O19": [4.25, 6.67, 6.3], "O20": [4.4, 7.66, 2.12], "O21": [3.64, 11.32, 11.55], "O22": [7.16, 9.54, 8.37], "O23": [1.06, 10.72, 11.32], "O24": [9.03, 8.34, 3.58], "O25": [0.81, 1.28, 8.5], "O26": [10.84, 4.31, 1.14], "O27": [2.21, 3.88, 9.85], "O28": [11.27, 8.5, 5.04], "O29": [9.69, 3.98, 3.41], "O30": [7.28, 8.12, 10.61], "O31": [9.84, 0.25, 11.17], "O32": [7.1, 7.46, 2.0], "O33": [9.38, 9.54, 9.69], "O34": [6.67, 11.41, 4.75], "O35": [1.03, 6.26, 1.43], "O36": [5.77, 2.05, 1.22], "O37": [2.91, 9.65, 0.79], "O38": [0.55, 5.64, 10.83], "O39": [10.62, 11.47, 8.32], "O40": [3.7, 2.53, 2.79], "O41": [3.81, 9.52, 7.5], "O42": [4.88, 0.26, 3.14], "O43": [10.87, 10.9, 0.81], "O44": [11.3, 9.16, 2.58], "O45": [2.97, 0.24, 9.46], "O46": [2.83, 4.79, 7.46], "O47": [3.2, 2.32, 7.94], "O48": [2.83, 7.27, -0.07], "O49": [8.33, 0.5, 6.56], "O50": [5.54, 6.06, 10.92], "O51": [5.14, 8.74, -0.09], "O52": [2.07, 9.24, 5.57], "O53": [10.55, 3.68, 5.95], "O54": [6.18, 2.53, 3.71], "O55": [4.28, 10.4, 4.9], "O56": [2.76, 7.27, 8.41], "O57": [4.34, 1.89, 10.96], "O58": [8.51, 7.28, 8.47], "O59": [1.81, 7.33, 3.75], "O60": [1.57, 6.69, 6.22], "O61": [5.64, 11.17, 9.85], "O62": [9.91, 10.68, 4.3], "O63": [0.06, 3.0, 11.02], "O64": [4.72, 4.18, 9.17], "O65": [2.75, 4.99, 2.92], "O66": [5.87, 7.0, 4.3], "O67": [11.7, 5.56, 3.37], "O68": [1.82, 3.33, 1.11], "O69": [5.49, 4.56, 5.28], "O70": [2.43, 0.01, 6.89], "O71": [6.23, 3.59, 11.29], "O72": [4.28, 4.17, 0.85], "Si73": [10.28, 3.91, 7.55], "Si74": [9.55, 11.15, 9.48], "Si75": [2.54, 10.13, 11.44], "Si76": [1.23, 6.99, 0.02], "Si77": [10.85, 9.31, 1.02], "Si78": [2.36, 0.97, 8.18], "Si79": [3.82, 8.29, 0.74], "Si80": [5.73, 7.65, 10.69], "Si81": [1.28, 7.89, 5.18], "Si82": [9.57, 0.42, 5.51], "Si83": [10.37, 9.19, 3.91], "Si84": [8.11, 8.6, 9.3], "Si85": [7.85, 5.89, 7.96], "Si86": [3.59, 8.6, 8.82], "Si87": [5.63, 6.13, 5.65], "Si88": [6.75, 11.07, 8.69], "Si89": [5.91, 4.7, 10.13], "Si90": [0.65, 4.19, 10.08], "Si91": [2.87, 6.34, 7.09], "Si92": [5.47, 10.8, 3.89], "Si93": [10.89, 1.11, 7.92], "Si94": [5.82, 7.87, 2.92], "Si95": [3.24, 10.19, 6.12], "Si96": [6.72, 0.65, 6.44], "Si97": [4.03, 0.35, 10.66], "Si98": [0.32, 3.05, 0.6], "Si99": [9.45, 3.27, 4.8], "Si100": [10.43, 5.05, 2.49], "Si101": [5.29, 3.13, 0.09], "Si102": [1.47, 5.98, 2.95], "Si103": [3.26, 3.78, 8.63], "Si104": [3.12, 3.77, 1.92], "Si105": [5.14, 1.8, 2.71], "Si106": [6.44, 3.27, 5.12], "Si107": [11.2, 0.36, 0.21], "Mo108": [8.7, 7.67, 2.13]}}, "gap_in_hse06_ev": 7.48, "gap_in_r2scan_ev": 6.37, "levels": [{"charges": "+2/+1", "above_valence_edge_in_hse06_ev": 1.21, "below_conduction_edge_in_hse06_ev": 6.27, "above_valence_edge_in_r2scan_ev": 0.58}, {"charges": "+1/0", "above_valence_edge_in_hse06_ev": 3.22, "below_conduction_edge_in_hse06_ev": 4.26, "above_valence_edge_in_r2scan_ev": 2.54}, {"charges": "0/−1", "above_valence_edge_in_hse06_ev": 5.89, "below_conduction_edge_in_hse06_ev": 1.59, "above_valence_edge_in_r2scan_ev": 5.07}], "vertical_levels": [{"from_charge": "+2", "to_charge": "+1", "above_valence_edge_in_hse06_ev": 2.53, "below_conduction_edge_in_hse06_ev": 4.94}, {"from_charge": "+1", "to_charge": "+2", "above_valence_edge_in_hse06_ev": -0.13, "below_conduction_edge_in_hse06_ev": 7.61, "notes_on_hse06": ["Here it lies within the valence band."]}, {"from_charge": "+1", "to_charge": "0", "above_valence_edge_in_hse06_ev": 4.45, "below_conduction_edge_in_hse06_ev": 3.03}, {"from_charge": "0", "to_charge": "+1", "above_valence_edge_in_hse06_ev": 2.0, "below_conduction_edge_in_hse06_ev": 5.48}, {"from_charge": "0", "to_charge": "−1", "above_valence_edge_in_hse06_ev": 7.67, "below_conduction_edge_in_hse06_ev": -0.19, "notes_on_hse06": ["Here it lies within the conduction band."]}, {"from_charge": "−1", "to_charge": "0", "above_valence_edge_in_hse06_ev": 4.25, "below_conduction_edge_in_hse06_ev": 3.22}], "u_by_charge_in_hse06_ev": {"+1": 2.0, "0": 2.68}, "states_in_hse06": [{"charge": "+2", "unpaired_electrons": 0, "lowest_of_the_charges_tried_at_fermi_levels": "below 1.21 eV", "formation_energy_in_r2scan_ev": 1.64, "correction_included_in_hse06_ev": 1.95, "bonds_of_the_added_Mo": "O at 1.74, O at 1.75, O at 1.76, O at 1.78 Å", "unpaired_electrons_tried_in_either_method": [0, 2], "starts": {"HSE06": 2, "r²SCAN": 9}, "largest_force_ev_per_angstrom": 0.015, "relaxed_positions_of_atoms_that_moved_over_0.15_angstrom": {"O9": [9.33, 8.82, 0.88], "O20": [4.24, 7.72, 2.16], "O24": [8.96, 8.44, 3.69], "O31": [9.77, 0.16, 11.31], "O32": [6.93, 7.42, 1.99], "O43": [11.06, 10.97, 0.95], "O44": [11.17, 8.99, 2.56], "Si77": [10.98, 9.39, 1.0], "Si94": [5.58, 7.9, 3.02], "Si100": [10.56, 4.91, 2.51]}}, {"charge": "+1", "unpaired_electrons": 1, "carriers": "on or beside the defect", "lowest_of_the_charges_tried_at_fermi_levels": "above 1.21 eV and below 3.22 eV", "formation_energy_in_r2scan_ev": 2.21, "correction_included_in_hse06_ev": 0.55, "bonds_of_the_added_Mo": "O at 1.80, O at 1.82, O at 1.83, O at 1.84 Å", "atoms_with_most_spin": [{"atom": "Mo108", "spin": 0.75}], "unpaired_electrons_tried_in_either_method": [1], "starts": {"HSE06": 2, "r²SCAN": 8}, "largest_force_ev_per_angstrom": 0.023, "relaxed_positions_of_atoms_that_moved_over_0.15_angstrom": {"O4": [9.35, 1.6, 4.67], "O9": [9.34, 8.86, 0.9], "O13": [6.48, 2.2, 6.29], "O16": [9.36, 6.01, 2.38], "O18": [8.04, 3.85, 5.01], "O20": [4.23, 7.76, 2.16], "O24": [8.95, 8.42, 3.69], "O29": [10.0, 3.64, 3.36], "O31": [9.73, 0.1, 11.38], "O32": [6.85, 7.38, 1.92], "O39": [10.68, 11.54, 8.52], "O43": [11.11, 10.96, 1.01], "O44": [11.21, 8.95, 2.57], "O49": [8.34, 0.24, 6.64], "Si94": [5.63, 7.88, 2.97], "Si100": [10.56, 4.87, 2.55]}}, {"charge": "0", "unpaired_electrons": 2, "carriers": "on or beside the defect", "lowest_of_the_charges_tried_at_fermi_levels": "above 3.22 eV and below 5.89 eV", "formation_energy_in_r2scan_ev": 4.75, "bonds_of_the_added_Mo": "O at 1.86, O at 1.86, O at 1.91, O at 1.92 Å", "atoms_with_most_spin": [{"atom": "Mo108", "spin": 1.56}, {"atom": "O24", "spin": 0.13, "from_the_added_atom_angstrom": 1.9, "bonds": "Si at 1.61, Mo at 1.92 Å"}], "unpaired_electrons_tried_in_either_method": [0, 2], "starts": {"HSE06": 1, "r²SCAN": 11}, "largest_force_ev_per_angstrom": 0.013, "relaxed_positions_of_atoms_that_moved_over_0.15_angstrom": {"O4": [9.35, 1.57, 4.69], "O9": [9.44, 8.8, 0.79], "O10": [10.91, 0.54, 6.5], "O13": [6.5, 2.21, 6.29], "O16": [9.39, 5.93, 2.37], "O18": [8.08, 3.84, 5.0], "O20": [4.17, 7.81, 2.19], "O29": [10.08, 3.58, 3.37], "O31": [9.73, 0.11, 11.39], "O32": [6.72, 7.33, 1.91], "O39": [10.66, 11.54, 8.53], "O43": [11.15, 10.94, 1.0], "O44": [11.26, 8.98, 2.58], "O49": [8.33, 0.23, 6.65], "O66": [5.72, 7.0, 4.32], "O67": [11.83, 5.45, 3.38], "Si82": [9.59, 0.29, 5.62], "Si94": [5.6, 7.88, 2.97], "Si100": [10.56, 4.86, 2.55], "Mo108": [8.57, 7.55, 1.94]}}, {"charge": "−1", "unpaired_electrons": 3, "carriers": "on or beside the defect", "lowest_of_the_charges_tried_at_fermi_levels": "above 5.89 eV", "formation_energy_in_r2scan_ev": 9.82, "correction_included_in_hse06_ev": 0.3, "bonds_of_the_added_Mo": "O at 1.98, O at 1.99, O at 1.99, O at 2.00 Å", "atoms_with_most_spin": [{"atom": "Mo108", "spin": 2.44}, {"atom": "O16", "spin": 0.14, "from_the_added_atom_angstrom": 2.0, "bonds": "Si at 1.57, Mo at 1.99 Å"}, {"atom": "O32", "spin": 0.12, "from_the_added_atom_angstrom": 2.0, "bonds": "Si at 1.58, Mo at 1.99 Å"}, {"atom": "O24", "spin": 0.12, "from_the_added_atom_angstrom": 2.0, "bonds": "Si at 1.58, Mo at 1.98 Å"}], "other_minima": [{"uncorrected_energy_over_this_in_hse06_ev": 0.68, "unpaired_electrons": 1}], "unpaired_electrons_tried_in_either_method": [1, 3], "starts": {"HSE06": 2, "r²SCAN": 15}, "largest_force_ev_per_angstrom": 0.027, "relaxed_positions_of_atoms_that_moved_over_0.15_angstrom": {"O1": [11.32, 1.95, 0.81], "O4": [9.43, 1.59, 4.66], "O5": [2.68, 9.4, 10.0], "O8": [4.99, 8.32, 9.38], "O9": [9.51, 9.01, 0.79], "O10": [10.98, 0.54, 6.49], "O13": [6.55, 2.16, 6.24], "O16": [8.97, 5.78, 2.39], "O18": [8.09, 3.82, 4.95], "O19": [4.27, 6.52, 6.49], "O20": [4.1, 7.85, 2.22], "O23": [1.12, 11.02, 11.28], "O26": [10.83, 4.52, 1.07], "O29": [10.18, 3.62, 3.37], "O31": [9.76, -0.03, 11.38], "O32": [6.59, 7.04, 1.98], "O35": [1.22, 6.28, 1.39], "O37": [2.86, 9.77, 0.72], "O39": [10.78, 11.5, 8.52], "O43": [11.32, 11.01, 1.05], "O44": [11.42, 9.02, 2.58], "O45": [3.12, 0.25, 9.38], "O46": [2.65, 4.8, 7.53], "O48": [2.89, 7.38, -0.17], "O49": [8.41, 0.21, 6.6], "O50": [5.45, 6.16, 10.82], "O60": [1.59, 6.82, 6.34], "O61": [5.78, 11.29, 9.85], "O62": [10.15, 10.67, 4.26], "O65": [2.59, 4.84, 3.02], "O66": [5.59, 7.04, 4.41], "O67": [11.55, 5.76, 3.29], "O71": [6.13, 3.71, 11.34], "Si77": [11.02, 9.41, 1.06], "Si82": [9.68, 0.29, 5.57], "Si94": [5.59, 7.78, 2.96], "Si96": [6.85, 0.59, 6.4], "Si99": [9.58, 3.19, 4.77], "Si106": [6.58, 3.26, 5.04], "Mo108": [8.48, 7.63, 1.83]}}], "notes_on_the_results": {"warnings": ["HSE06 often shares a hole between two O in silica, as at five of our six sites of Al there, where spin resonance finds it on one."]}}